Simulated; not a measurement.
{"material": "amorphous Si₂N₂O", "defect": "N vacancy", "method": "These results are calculated by density functional theory, in the hybrid HSE06 unless a key names another functional. The film is modelled by 6 periodic cells, with no surface, which were chosen from 32 for a low energy, a wide gap and few dangling bonds. First the learned potential PET-MAD-S 1.6 quenched 1 from the melt at about 60 K/ps, with springs to keep hot anions from pairing; learned NEP potentials quenched 5 from the melt at about 4 K/ps and a chosen density, with springs against gas molecules, and the learned PET-MAD-S 1.6 annealed those. r²SCAN then aged each by keeping whichever of over 100 local disturbances lowered it, and r²SCAN+rVV10 relaxed it to zero stress. Plain r²SCAN then relaxed its atoms once more. Each site is a random N atom of a cell. The film only relaxes about the defect, and isn't melted or annealed with it. The search can move the defect by a bond or more, and to another place at each charge. Our plane-wave PAW DFT code relaxed each charge at fixed volume and spin, first in r²SCAN (500 eV) from distorted starts and from the neighbouring charges' structures, and then in HSE06 (450 eV) from the best of those, at the k-point (¼, ¼, ¼), with Γ too for the band edges. Spin–orbit coupling and zero-point motion are left out. Charged cells have Kumagai and Oba's correction, and vertical levels that of Gake et al., both in our own code, with the film's dielectric constants from perturbation theory in r²SCAN, at Γ in one to three of its cells.", "known_error": "In our tests, mostly on vacancies, H and main-group guests in oxides and nitrides, a site's thermodynamic level in HSE06 moved by 0.05 eV in VASP at the same structures (root mean square), by 0.2 in a cell four times as large, and by 0.2 with 60% more starts, which moved a mean of six sites by 0.1. Most hardly moved, and a few by 1 eV or more. Those starts moved HSE06's vertical levels by 0.4 eV, and formation energies in both HSE06 and r²SCAN by 0.2, apart from two sites in Si₃N₄. Where we compared them, HSE06's gaps of such cells lay from about 1.5 eV under measured ones (SiO₂ and AlN) to about 1 over (Nb₂O₅), so whether a level near an edge is in a real film's gap isn't settled.", "check_against_measurements": "We found no measured level of an identified defect in an amorphous nitride. In HSE06, eleven vertical levels in amorphous oxides were 0.9 eV from measured absorption, photoemission and detrapping energies (root mean square), which misses our bar of 0.6, though an absorption also has the attraction that these leave out. The error in a change was 1.2 eV, against 2.1 for predicting none. HSE06's thermodynamic levels in two silicate glasses failed against redox potentials in melts: under 80% of pairs were in order, and changes were worse than predicting none. A melt compensates each charge and these cells don't, and the errors follow the defect's charge, by about 1 eV for each unit.", "warnings": ["Some of these results are doubtful; see the notes after them."], "definitions": "A level is the Fermi level at which two relaxed charges are equal in energy, whatever barrier lies between them. A vertical level keeps the atoms of its first charge, and has no attraction between electron and hole. Each method's edges are its own highest filled and lowest empty levels of the same cell with nothing added. They can be tail states, and they and the film's own traps can lie on the miscoordinated atoms that a fast quench leaves. U is the level at which a charge gains an electron less that at which it loses one. It is given only at sites where every carrier is on or beside the defect, so its mean needn't be the difference of the mean levels. A carrier counts as spread if under about half of it lies in a sphere of 15 atoms' volume. So small a cell can't hold a shallow, hydrogen-like state. A state with no unpaired electron is spin-restricted. Each method has its own state of each charge, which is the lowest that it found, except that one with a spread carrier has to be 0.7 eV lower to count, and one with a carrier trapped elsewhere 0.5 eV. Charges that weren't tried can be lower, as the film itself can trap further carriers. A bond is any contact within 0.45 Å of the covalent radii's sum that no third atom bridges at over 80°. Formation energies have the Fermi level at the method's own valence edge, and exchange atoms with N₂ molecules. They leave out what the glass itself gained, where undoing the defect shows a gain. That as first relaxed is of the vacancy where it was made, with no search. An atom's spin or share is that in its Voronoi cell.", "charges_tried": ["+2", "+1", "0", "−1"], "charges_left_out_as_too_large_for_the_cell": ["+3"], "site": "7 of 12", "place_angstrom": [10.56, 7.89, 3.03], "bonds_of_the_N_that_was_there_in_r2scan": "Si at 1.68, Si at 1.68, Si at 1.75 Å", "the_host_cells_atoms_by_number_of_bonds_in_r2scan": {"N": {"3": 44}, "O": {"2": 22}, "Si": {"4": 44}}, "structure_before_relaxing_made_from_the_r2scan_host": {"lattice_angstrom": [[11.022, -0.137, 0.061], [-0.137, 10.921, 0.035], [0.061, 0.035, 10.791]], "positions_angstrom": {"N1": [3.45, 0.89, 3.95], "N2": [7.99, 3.3, 9.17], "N3": [1.53, 9.65, 4.34], "N4": [6.12, 5.06, 7.89], "N5": [3.49, 0.44, 9.02], "N6": [10.26, 2.83, 3.14], "N7": [5.55, 7.4, 6.23], "N8": [6.37, 1.04, 4.39], "N9": [5.03, 4.61, 10.49], "N10": [3.64, 9.05, 10.58], "N11": [4.93, 0.68, 6.58], "N12": [4.88, 2.7, 8.5], "N13": [4.54, 2.79, 2.05], "N14": [6.62, 2.12, 0.44], "N15": [1.38, 8.79, 1.58], "N16": [0.16, 9.2, 6.72], "N17": [6.08, 4.74, 2.17], "N18": [4.64, 6.94, 9.14], "N19": [0.5, 1.02, 10.42], "N20": [4.67, 9.4, 4.94], "N21": [1.73, 7.89, 9.53], "N22": [10.86, 1.03, 7.78], "N23": [0.22, 6.28, 5.93], "N24": [6.95, 2.76, 6.6], "N25": [2.53, 2.38, 7.16], "N26": [7.3, 9.43, 4.46], "N27": [10.36, 9.59, 9.31], "N28": [8.84, 5.11, 7.34], "N29": [3.05, 0.75, 0.91], "N30": [2.53, 7.8, 6.18], "N31": [8.3, 6.75, 2.13], "N32": [10.37, 7.36, 0.24], "N33": [9.1, 0.98, 10.05], "N34": [9.21, 7.87, 5.26], "N35": [0.75, 1.43, 5.12], "N36": [8.6, 5.72, 10.04], "N37": [2.05, 6.96, 3.7], "N38": [0.64, 3.85, 7.04], "N39": [9.26, 0.19, 4.24], "N40": [9.79, 4.44, 0.94], "N41": [3.1, 6.57, 0.95], "N42": [4.09, 9.12, 7.78], "N43": [10.11, 7.2, 8.21], "O44": [8.88, 10.09, 6.84], "O45": [9.87, 9.85, 1.2], "O46": [10.54, 3.34, 9.5], "O47": [2.37, 10.61, 6.56], "O48": [6.84, 0.93, 8.58], "O49": [6.06, 7.17, 3.55], "O50": [3.49, 4.93, 3.18], "O51": [5.25, 3.57, 4.64], "O52": [3.29, 4.76, 8.22], "O53": [2.64, 5.07, 5.75], "O54": [0.96, 5.16, 2.22], "O55": [7.74, 3.3, 3.99], "O56": [2.48, 2.73, 9.91], "O57": [1.22, 2.88, 1.32], "O58": [0.76, 0.7, 2.84], "O59": [7.61, 0.08, 2.02], "O60": [5.17, 0.2, 2.26], "O61": [9.73, 3.52, 5.61], "O62": [5.55, 10.76, 10.72], "O63": [5.86, 6.99, 0.84], "O64": [9.43, 5.41, 3.97], "O65": [7.38, 7.38, 8.23], "Si66": [5.92, 6.76, 7.84], "Si67": [9.25, 3.81, 4.11], "Si68": [10.39, 4.69, 6.56], "Si69": [5.65, 3.52, 0.91], "Si70": [5.9, 1.73, 7.52], "Si71": [6.59, 2.67, 4.93], "Si72": [6.59, 6.4, 2.18], "Si73": [6.31, 0.56, 1.16], "Si74": [4.82, 4.06, 3.15], "Si75": [1.79, 0.45, 4.12], "Si76": [10.37, 7.54, 6.53], "Si77": [-0.01, 8.1, 9.4], "Si78": [3.89, 10.71, 10.58], "Si79": [7.62, 0.06, 3.66], "Si80": [3.29, 2.1, 8.67], "Si81": [8.79, 9.6, 5.28], "Si82": [3.92, 1.23, 2.32], "Si83": [9.26, 6.14, 0.75], "Si84": [4.81, 4.37, 8.78], "Si85": [4.87, 0.24, 4.88], "Si86": [9.22, 4.12, 10.12], "Si87": [6.03, 8.3, 4.73], "Si88": [10.08, 10.69, 10.61], "Si89": [1.87, 6.44, 5.35], "Si90": [4.15, 8.36, 6.25], "Si91": [1.65, 9.28, 5.99], "Si92": [9.28, 7.0, 3.66], "Si93": [0.86, 2.12, 6.69], "Si94": [7.5, 4.04, 7.65], "Si95": [10.61, 1.26, 3.86], "Si96": [2.34, 4.12, 7.06], "Si97": [3.67, 10.72, 7.55], "Si98": [4.69, 6.29, 10.82], "Si99": [10.53, 1.73, 9.34], "Si100": [10.69, 8.48, 1.47], "Si101": [2.33, 8.04, 0.41], "Si102": [8.66, 6.42, 8.5], "Si103": [7.6, 1.76, 9.76], "Si104": [0.05, 3.86, 1.82], "Si105": [10.28, 10.24, 7.7], "Si106": [1.23, 8.39, 3.25], "Si107": [1.76, 1.75, 0.3], "Si108": [2.42, 5.86, 2.42], "Si109": [3.47, 8.23, 9.07]}}, "gap_in_hse06_ev": 5.14, "gap_in_r2scan_ev": 4.16, "levels": [{"charges": "+2/+1", "above_valence_edge_in_hse06_ev": -0.12, "below_conduction_edge_in_hse06_ev": 5.25, "above_valence_edge_in_r2scan_ev": -0.57, "notes_on_hse06": ["Here it lies below the valence edge, so charge +2 is at best metastable.", "Here a carrier lies mainly on the film's atoms beyond the defect's first neighbours at charge +2, in a trap that the film has anyway or that the defect made, or the defect has moved."]}, {"charges": "+1/0", "above_valence_edge_in_hse06_ev": 2.84, "below_conduction_edge_in_hse06_ev": 2.3, "above_valence_edge_in_r2scan_ev": 2.05}, {"charges": "0/−1", "above_valence_edge_in_hse06_ev": 3.67, "below_conduction_edge_in_hse06_ev": 1.47, "above_valence_edge_in_r2scan_ev": 3.07}], "vertical_levels": [{"from_charge": "0", "to_charge": "+1", "above_valence_edge_in_hse06_ev": 0.92, "below_conduction_edge_in_hse06_ev": 4.21}, {"from_charge": "0", "to_charge": "−1", "above_valence_edge_in_hse06_ev": 4.91, "below_conduction_edge_in_hse06_ev": 0.22}, {"from_charge": "−1", "to_charge": "0", "above_valence_edge_in_hse06_ev": 2.48, "below_conduction_edge_in_hse06_ev": 2.66}], "u_by_charge_in_hse06_ev": {"0": 0.83}, "neutral_formation_energy_as_first_relaxed_in_hse06_ev": 4.61, "neutral_formation_energy_as_first_relaxed_in_r2scan_ev": 4.72, "states_in_hse06": [{"charge": "+2", "unpaired_electrons": 1, "carriers": "some trapped elsewhere in the film", "formation_energy_in_hse06_ev": 1.21, "formation_energy_in_r2scan_ev": 2.52, "correction_included_in_hse06_ev": 0.83, "N_atoms_that_moved_over_1.2_angstrom_and_may_have_moved_the_defect": 1, "shortest_new_or_shortened_unbridged_contacts_between_the_films_cations": ["Si72–Si83 at 2.61 Å"], "atoms_with_most_spin": [{"atom": "N21", "spin": 0.49, "from_where_the_vacancy_was_made_angstrom": 4.7, "bonds": "Si at 1.79, Si at 1.85, Si at 1.91 Å"}, {"atom": "N10", "spin": 0.42, "from_where_the_vacancy_was_made_angstrom": 5.2, "bonds": "Si at 1.72, Si at 1.73, Si at 1.74 Å"}], "unpaired_electrons_tried_in_either_method": [1], "starts": {"HSE06": 3, "r²SCAN": 24}, "largest_force_ev_per_angstrom": 0.023, "relaxed_positions_of_atoms_that_moved_over_0.15_angstrom": {"N10": [3.48, 9.1, 10.51], "N16": [0.33, 9.24, 6.97], "N23": [0.08, 6.4, 5.68], "N31": [10.57, 7.82, 3.19], "N32": [10.21, 7.33, 0.36], "N34": [9.32, 8.02, 5.55], "N43": [10.19, 7.11, 8.32], "O44": [9.0, 10.21, 6.92], "O49": [6.41, 7.18, 3.44], "O64": [9.21, 5.52, 3.85], "Si72": [6.75, 6.32, 2.03], "Si76": [10.47, 7.67, 6.76], "Si77": [-0.13, 8.11, 9.55], "Si81": [8.83, 9.71, 5.37], "Si83": [9.02, 6.08, 0.77], "Si92": [9.91, 6.88, 4.4], "Si100": [10.59, 8.41, 1.61], "Si105": [10.36, 10.31, 7.83]}}, {"charge": "+1", "unpaired_electrons": 0, "carriers": "on or beside the defect", "lowest_of_the_charges_tried_at_fermi_levels": "below 2.84 eV", "formation_energy_in_hse06_ev": 1.09, "formation_energy_in_r2scan_ev": 1.95, "correction_included_in_hse06_ev": 0.18, "N_atoms_that_moved_over_1.2_angstrom_and_may_have_moved_the_defect": 1, "shortest_new_or_shortened_unbridged_contacts_between_the_films_cations": ["Si72–Si83 at 2.63 Å"], "unpaired_electrons_tried_in_either_method": [0, 2], "starts": {"HSE06": 1, "r²SCAN": 29}, "largest_force_ev_per_angstrom": 0.027, "relaxed_positions_of_atoms_that_moved_over_0.15_angstrom": {"N16": [0.32, 9.24, 6.94], "N23": [0.08, 6.4, 5.67], "N31": [10.57, 7.82, 3.18], "N32": [10.21, 7.31, 0.35], "N34": [9.31, 8.0, 5.54], "N43": [10.18, 7.1, 8.3], "O44": [8.99, 10.19, 6.93], "O49": [6.41, 7.19, 3.44], "O64": [9.21, 5.51, 3.84], "Si72": [6.74, 6.33, 2.03], "Si76": [10.46, 7.66, 6.75], "Si77": [-0.04, 8.06, 9.54], "Si83": [9.03, 6.08, 0.76], "Si92": [9.91, 6.88, 4.39], "Si100": [10.59, 8.39, 1.59], "Si105": [10.36, 10.28, 7.84]}}, {"charge": "0", "unpaired_electrons": 1, "carriers": "on or beside the defect", "lowest_of_the_charges_tried_at_fermi_levels": "above 2.84 eV and below 3.67 eV", "formation_energy_in_hse06_ev": 3.93, "formation_energy_in_r2scan_ev": 4.0, "shortest_new_or_shortened_unbridged_contacts_between_the_films_cations": ["Si92–Si100 at 2.44 Å"], "atoms_with_most_spin": [{"atom": "Si106", "spin": 0.64, "from_where_the_vacancy_was_made_angstrom": 2.7, "bonds": "N at 1.72, N at 1.74, N at 1.75 Å"}], "other_minima": [{"uncorrected_energy_over_this_in_hse06_ev": 0.69, "unpaired_electrons": 1}], "unpaired_electrons_tried_in_either_method": [1], "starts": {"HSE06": 2, "r²SCAN": 32}, "largest_force_ev_per_angstrom": 0.045, "relaxed_positions_of_atoms_that_moved_over_0.15_angstrom": {"N15": [1.3, 8.62, 1.66], "N34": [9.49, 7.99, 5.0], "O64": [9.57, 5.5, 3.83], "Si92": [9.42, 7.08, 3.4], "Si100": [10.62, 8.31, 1.67], "Si106": [2.21, 8.61, 3.16]}}, {"charge": "−1", "unpaired_electrons": 0, "carriers": "on or beside the defect", "lowest_of_the_charges_tried_at_fermi_levels": "above 3.67 eV", "formation_energy_in_hse06_ev": 7.59, "formation_energy_in_r2scan_ev": 7.06, "correction_included_in_hse06_ev": 0.31, "shortest_new_or_shortened_unbridged_contacts_between_the_films_cations": ["Si92–Si100 at 2.43 Å"], "unpaired_electrons_tried_in_either_method": [0], "starts": {"HSE06": 1, "r²SCAN": 27}, "largest_force_ev_per_angstrom": 0.038, "relaxed_positions_of_atoms_that_moved_over_0.15_angstrom": {"N15": [1.29, 8.61, 1.66], "N34": [9.49, 7.98, 5.0], "O64": [9.56, 5.49, 3.83], "Si92": [9.43, 7.08, 3.39], "Si100": [10.64, 8.3, 1.67], "Si106": [2.48, 8.69, 3.07]}}], "notes_on_the_results": {"warnings": ["In Si₃N₄, in both HSE06 and r²SCAN, a longer search lowered a few sites of defects in place of N by 2 eV or more, as the network rebonded about them, so these formation energies are the least settled."]}}